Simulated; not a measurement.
{"formula": "K2Cr2O7", "space_group": "C2/c", "property": "dielectric response", "method": {"name": "r²SCAN perturbation theory, at 0 K", "program": "dft", "known_error": "In our tests against measurements, in r²SCAN, electronic permittivities under 5, in transition metals' compounds, were typically 10% off (4 crystals), and static ones under 20 were 4% off (85, mostly measured at room temperature)."}, "notes": ["The indices and the reflectance, at normal incidence, hold well below the gap and above the vibrations, and the polarisability is by Clausius and Mossotti's relation. A single permittivity is a mean over directions, and the single index and the reflectance follow from the mean electronic permittivity. The principal indices are listed lowest first, and the birefringence is their spread.", "Tensors have x along a and y in the plane of a and b, and a Born tensor is that of the atom at its site's listed position, with a row for each direction of the field. An element's sites are numbered in the structure's order.", "The listed frequencies are harmonic, at Γ and transverse, with each degenerate set given once. Stability away from Γ wasn't calculated.", "The remaining notes are on the crystal's structure and ground state.", "In a chromate or an alkali metal's vanadate, the gap in r²SCAN can be too wide, as four were by 15 to 23% in our tests."], "structure": {"cell": {"a": 12.976, "b": 7.369, "c": 7.426, "beta": 91.89}, "sites": [["K", "8f", 0.146, 0.1447, 0.3624], ["Cr", "8f", 0.1033, 0.3264, 0.8684], ["O", "4e", 0, 0.5664, 0.25], ["O", "8f", 0.059, 0.1952, 0.022], ["O", "8f", 0.165, 0.2034, 0.7285], ["O", "8f", 0.1774, 0.5203, 0.4541]], "relaxed_in": "r²SCAN", "starting_structure": "a measured one from the Crystallography Open Database"}, "values": {"static_permittivity": 6.42, "electronic_permittivity": 2.84, "ionic_permittivity": 3.58, "refractive_index": 1.68, "principal_refractive_indices": [1.639, 1.662, 1.749], "birefringence": 0.11, "reflectance_below_the_gap": 0.065, "electronic_polarisability_Å3_per_formula_unit": 16.1, "static_permittivity_tensor": [[7.31, 0, -0.16], [0, 6.1, 0], [-0.16, 0, 5.85]], "electronic_permittivity_tensor": [[2.97, 0, 0.14], [0, 2.69, 0], [0.14, 0, 2.86]], "born_charges_e": [{"site": "K", "mean": 1.35, "tensor": [[1.31, -0.08, -0.11], [-0.17, 1.41, 0], [-0.02, -0.11, 1.32]]}, {"site": "Cr", "mean": 2.94, "tensor": [[3.27, -0.53, 0.45], [0.23, 2.48, 0.16], [0.3, -0.39, 3.07]]}, {"site": "O1", "mean": -1.65, "tensor": [[-2.8, 0, -1.67], [0, -0.56, 0], [-1.56, 0, -1.58]]}, {"site": "O2", "mean": -1.14, "tensor": [[-0.79, -0.24, 0.32], [-0.29, -1.06, 0.67], [0.53, 0.93, -1.57]]}, {"site": "O3", "mean": -1.16, "tensor": [[-1.15, 0.73, 0.66], [0.49, -1.04, -0.53], [0.45, -0.46, -1.28]]}, {"site": "O4", "mean": -1.17, "tensor": [[-1.24, 0.75, -0.49], [0.76, -1.5, 0.48], [-0.47, 0.52, -0.76]]}], "infrared_active_frequencies_cm-1": [59, 71, 81, 91, 117, 118, 118, 127, 138, 148, 156, 160, 236, 245, 249, 342, 380, 381, 384, 387, 404, 412, 590, 787, 948, 970, 971, 984, 1005, 1013], "permittivity_that_each_adds": [0.27, 0.15, 0.76, 0.29, 0.02, 0.19, 0.19, 0.4, 0.19, 0.38, 0.01, 0.18, 0.0, 0.0, 0.01, 0.01, 0.0, 0.02, 0.03, 0.01, 0.01, 0.0, 0.01, 0.23, 0.02, 0.11, 0.03, 0.0, 0.05, 0.02], "other_optical_frequencies_cm-1": [26, 53, 60, 73, 74, 93, 97, 106, 106, 113, 133, 141, 145, 155, 168, 234, 239, 244, 342, 379, 387, 395, 398, 406, 413, 597, 795, 949, 968, 979, 983, 1008, 1014], "highest_polar_longitudinal_frequency_cm-1": 1046}, "measured": ["Measured on K2Cr2O7 (P-1): refractive index 1.738 (single index listed).", "Measured on K2Cr2O7 (P-1): refractive index 1.738 (at 589 nm, biaxial crystal)."], "ground_state": {"method": "r²SCAN", "program": "dft", "energy_above_hull_meV_per_atom": 0, "magnetic_order": "none"}, "notes_on_the_results": {"notes": ["Of the 3.58 that the ions add to the mean permittivity, 0.76 comes from the vibration at 81 cm⁻¹ (kinetic energy 65% O and 30% K), 0.40 from that at 127 cm⁻¹ (46% K, 40% O and 14% Cr) and 0.38 from that at 148 cm⁻¹ (49% K, 40% O and 11% Cr). The lowest vibration that adds 0.1 or more is at 59 cm⁻¹ (42% O, 35% K and 23% Cr), and adds 0.27. The polar vibrations' mean frequency, weighted by what each adds and taken over inverse squares, is 101 cm⁻¹.", "The lowest optical vibration's kinetic energy is 47% O, 32% K and 21% Cr, and the highest one's 68% O and 32% Cr.", "The structure's symmetry forbids piezoelectricity."]}, "run_times": {"this_property": ["r²SCAN DFPT Γ-point phonons, permittivity and Born charges with their ground state (22 atoms, 3×3×3 k-mesh, further k-points of its own for the field's response): 47 s on 16 vCPUs (AMD EPYC)."]}}